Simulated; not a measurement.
{"formula": "In2Se3", "space_group": "P6_1", "property": "barrier to an ion's migration", "of": {"ion": "Se", "charge": -2, "mechanism": "vacancy", "path": "the easiest"}, "method": {"name": "r²SCAN+rVV10 in a supercell, on paths from nudged elastic bands in the learned potential PET-MAD", "program": "The DFT code, with UPET 0.3.1 and ASE 3.30 for the paths", "known_error": "For doubly charged ions in crystals without moments we have compared only four barriers with measurements, which plain r²SCAN missed by 0.1 to 0.3 eV, three of them too low."}, "notes": ["The remaining notes are on the crystal's structure and ground state.", "The gap in r²SCAN+rVV10 is typically 20 to 30% too narrow, by our tests."], "structure": {"cell": {"a": 7.192, "c": 19.346}, "sites": [["In", "6a", 0.0096, 0.3109, 0], ["In", "6a", 0.0167, 0.6717, 0.1389], ["Se", "6a", 0.0305, 0.6643, 0.3514], ["Se", "6a", 0.0418, 0.6946, 0.0029], ["Se", "6a", 0.0748, 0.346, 0.1462]], "relaxed_in": "r²SCAN+rVV10", "starting_structure": "a measured one from the Crystallography Open Database"}, "values": {"barrier_eV": null}, "ground_state": {"method": "r²SCAN+rVV10", "program": "dft", "energy_above_hull_meV_per_atom": 0, "magnetic_order": "none"}, "notes_on_the_results": {"notes": ["No barrier is given, since with the charge of Se as a simple ion, the vacancy's supercell has an empty level that is no higher than the top of the crystal's valence band, so the vacancy wouldn't keep that charge in r²SCAN+rVV10.", "The search ran in the learned potential PET-MAD, in a supercell of 90 atoms that repeats every 12.5 Å, with the crystal's lattice held. The vacancy is made by removing Se²⁻, against a uniform background charge.", "As the potential relaxes it in this supercell, without DFT, the vacancy is lowest at Se3. It is 0.33 eV higher at Se1 and 0.34 eV higher at Se2. In r²SCAN+rVV10, Se2 is the lowest, and Se3 is 1.04 eV higher and Se1 is 1.43 eV higher. As DFT relaxed Se2, an atom moved 1.6 Å, so its energy may be another form's.", "Energies are counted from the vacancy's lowest form, and the potential's values, in the same supercell, are in brackets. Those values and all of the potential's other figures below come from structures that the potential relaxed and DFT didn't. The potential's figures are counted from its own lowest form, which it puts 0.34 eV below the one that is lowest in r²SCAN+rVV10. The vacancy's hop calculated in r²SCAN+rVV10 is one from Se1 to Se1, of 4.10 Å, with its saddle at 0.38 eV (1.30).", "DFT's steps broke off before they had settled the lowest vacancy, so that energy is only the last step's, and is no result. The potential's own energies, on structures that it relaxed and DFT didn't, give 1.30 eV in this supercell. DFT has no energy for the saddle that limits the path, so none of its figures counts as a value.", "In the supercell the potential has 1.30 eV for the saddle that limits its own easiest path, and on the same structures, with no atom moved, a second potential, PET-OMat, has 1.47 eV."]}, "run_times": {"this_property": ["The learned potential PET-MAD, relaxations and nudged elastic bands for a vacancy's hops, then single points of the smaller cell in PET-OMat (89 atoms, at least 13 paths, minima and saddles relaxed again with 269 atoms): 4.1 h on 16 vCPUs (AMD EPYC).", "The learned potential PET-MAD, finite-difference Hessian to precondition DFT's steps, 4 runs (89 atoms): 65 s to 1.8 min each on 4 vCPUs (AMD EPYC), summing to 6.3 min.", "r²SCAN+rVV10 single point, 17 runs (89 atoms, 1 k-point, charged cell): 19 to 40 s each on 16 vCPUs (AMD EPYC), summing to 7.5 min.", "Together these used 68 vCPU-hours."]}}